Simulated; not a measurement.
{"formula": "NaTlTiO3", "space_group": "C2/c", "property": "band gap", "method": {"name": "HSE06, without phonons or spin–orbit coupling, but for the values that name the coupling", "program": "dft", "known_error": "In our tests on 25 oxides of early transition metals to which it gave 2 to 4 eV, HSE06 missed the measured gap, mostly an edge of absorption, by 0.4 eV on average, and was usually too wide."}, "notes": ["HSE06's band edges were sought on its k-mesh, at points where the ground state's bands lie at or near their edges, and where its own levels pointed to a narrower gap. So a place that symmetry doesn't fix is usually taken from those bands, and is only rough.", "The change that spin–orbit coupling makes to the gap is from HSE06 made self-consistent with it.", "Coordinates of k are in the reciprocal axes of the conventional cell."], "structure": {"cell": {"a": 5.847, "b": 11.033, "c": 5.493, "beta": 92.78}, "sites": [["Na", "4e", 0, 0.0759, 0.25], ["Tl", "4e", 0, 0.7609, 0.25], ["Ti", "4e", 0, 0.4481, 0.25], ["O", "4e", 0, 0.287, 0.25], ["O", "8f", 0.2139, 0.4906, 0.9979]], "relaxed_in": "r²SCAN", "starting_structure": "a calculated one, made by putting other elements into a structure from the Materials Project or the Crystallography Open Database and relaxing it with the learned potential PET-OMat"}, "values": {"band_gap_eV": 3.86, "gap_type": "indirect", "valence_top_at": "near k = (0.52, 0.13, −0.49)", "conduction_bottom_at": "zone-boundary point k = (0, 1, 0)", "least_direct_gap_eV": 4.04, "least_direct_gap_at": "near k = (0.51, 0.48, −0.45)", "band_gap_with_spin_orbit_eV": 3.7, "least_direct_gap_with_spin_orbit_eV": 3.75}, "ground_state": {"method": "r²SCAN", "program": "dft", "energy_above_hull_meV_per_atom": 19, "band_gap_eV": 3.27, "band_gap_with_spin_orbit_eV": 3.1, "magnetic_order": "none"}, "run_times": {"this_property": ["HSE06 single point with band energies, 2 runs (12 atoms, bands at 5 k-points): 9 s (3×3×3 k-mesh) and 22 s (32 k-points) on 16 vCPUs (Intel Xeon).", "HSE06+SOC single point with band energies (12 atoms, 3×3×3 k-mesh, bands at 5 k-points): 1.8 min on 16 vCPUs (Intel Xeon).", "Together these used 37 vCPU-minutes."]}}